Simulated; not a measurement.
{"material": "amorphous Ge₀.₉Sm₀.₁O₁.₉₅ on GaN", "family": "amorphous insulators on GaN and silicon carbide", "design": {"channel": "GaN", "host": "Ge", "guest": "Sm", "share": 0.1, "nitrogen": 0}, "what": "band alignment of amorphous Ge₀.₉Sm₀.₁O₁.₉₅ on GaN(0001)", "method": "The line-up is the mean of 10 stacks in r²SCAN, and the insulator's edges are the median of 6 vibrating cells in dielectric-dependent PBE0. All were quenched with the learned potential PET-MAD. The channel's edges are HSE06's, with spin–orbit coupling. The code is our DFT code, but for the channel's lattice and spin–orbit shift and the permittivity, which are VASP's. The interfaces are abrupt, with no interlayer. A stack has a gap if r²SCAN gives it over 0.3 eV at its one k-point. The others are averaged in, and the barriers are unsound if they are the majority. The optical permittivity is from r²SCAN in VASP.", "check_against_measurements": {"summary": "Barriers for holes were compared with 18 photoemission values from three groups, mostly of simple oxides on GaN. A change of insulator within one group's values was 0.63 eV off, against 1.03 eV for predicting no change, but among the metal oxides alone it was hardly better than predicting no change. Barriers for electrons failed the same check (1.6 eV off, no better than no change), and oxynitrides, the interface's own dipole and the other properties are unchecked.", "properties": {"barrier for holes": {"bar": "missed, with an error in a change of 0.63 eV, where 0.5 was allowed and predicting no change gives 1.03", "least_change_taken_as_resolved": "0.65 eV"}}, "failed": {"barrier for electrons": "an error in a change of 1.63 eV, against a bar of 0.50 and 1.60 for predicting no change"}}, "known_limit": "Against 12 measured cases on GaN and SiC, ten of this method's conduction edges were within about 0.8 eV, as often high as low. MgO's was about 3 eV too low, and that of an oxide of Al and Ti 1.5 eV too high. So a change in the barrier for electrons between insulators was no better than predicting none. Where our DFT code holds a lanthanide's 4f shell in the core, it uses pslibrary's PAW files with an added f projector. That projector was set by agreement with VASP, so a repeat in VASP isn't wholly independent.", "caveats": ["The learned potential treated Sm as Y. DFT has Sm with its 4f shell in the core, so the edges leave out any 4f levels.", "By our own rule, a cell is partly crystallised if its cations' strongest Bragg peak is over half a perfect crystal's. Glassy ones have 0.15 to 0.4 of it, and some lie between.", "The hybrid's gaps of these glasses can miss those of real films by about 2 eV either way. Silica's is 9.9 eV against a measured 8.9 (Afanas'ev and Stesmans, 2000), and MgO's barriers on GaN are 2.3 eV for holes and 0.1 for electrons, against a measured 1.2 and 2.8 (Supardan and colleagues, 2019)."], "percent_of_stacks_with_a_gap": 100.0, "channel_gap_ev": 3.154, "values": {"electron_barrier_ev": 1.021, "hole_barrier_ev": 2.11, "insulator_gap_ev": 6.285, "density_g_cm3": 3.948, "optical_permittivity": 2.69}, "standard_errors_of_sampling": {"electron_barrier_ev": 0.135, "hole_barrier_ev": 0.139, "insulator_gap_ev": 0.122, "density_g_cm3": 0.105, "optical_permittivity": 0.064}, "partly_crystallised_but_counted_with_the_rest": {"stacks": "0 of 10", "cells_of_the_glass": "0 of 6"}, "definitions": "The barrier for holes is the channel's valence edge less the insulator's, and that for electrons is the insulator's conduction edge less the channel's. By our own rule, the glass's valence edge passes over one filled level for every 20 anions, which in oxides usually puts it 0.2 to 0.7 eV under the highest, and with nitrogen can put it further. Its conduction edge passes over up to as many empty levels that are spread over fewer than ten atoms.", "run_times": ["r²SCAN and HSE06 on the channel's crystal in our DFT code (4 atoms): 11 s on 16 vCPUs (Intel Xeon).", "melt, quench and vibrations of the glass with PET-MAD, 6 runs (112 atoms): 1,906 to 2,384 s each on 4 vCPUs (AMD EPYC).", "r²SCAN relaxation of the glass in our DFT code, 6 runs (112 atoms): 360 to 1,316 s each on 16 vCPUs (Intel Xeon).", "levels of the glass in our DFT code, once with HSE06 and twice with dielectric-dependent PBE0, 6 runs (112 atoms): 482 to 1,051 s each on 16 vCPUs (AMD EPYC, Intel Xeon).", "melt and quench of the insulator on the channel with PET-MAD, 10 runs (295 atoms): 1,240 to 2,036 s each on 16 vCPUs (AMD EPYC).", "r²SCAN relaxation of the stack in our DFT code, 10 runs (385 atoms): 496 to 1,455 s each on 16 vCPUs (Intel Xeon)."]}